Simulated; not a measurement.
{"formula": "Ca3SiO", "space_group": "Pm-3m", "property": "dielectric response", "method": {"name": "r²SCAN perturbation theory, at 0 K", "program": "dft", "known_error": "In our tests against measurements, in r²SCAN, electronic permittivities were typically 5% off (81 crystals)."}, "caution": "Some of these results are doubtful; see the notes after them.", "values": {"static_permittivity": null, "electronic_permittivity": null, "ionic_permittivity": null, "refractive_index": null, "principal_refractive_indices": null, "birefringence": null, "reflectance_below_the_gap": null, "electronic_polarisability_Å3_per_formula_unit": null, "static_permittivity_tensor": null, "electronic_permittivity_tensor": null, "born_charges_e": null, "infrared_active_frequencies_cm-1": null, "permittivity_that_each_adds": null, "other_optical_frequencies_cm-1": null, "highest_polar_longitudinal_frequency_cm-1": null}, "structure": {"cell": {"a": 4.696}, "sites": [["Ca", "3c", 0, 0.5, 0.5], ["Si", "1a", 0, 0, 0], ["O", "1b", 0.5, 0.5, 0.5]], "relaxed_in": "r²SCAN", "starting_structure": "a calculated one from the Open Quantum Materials Database"}, "ground_state": {"method": "r²SCAN", "program": "dft", "energy_above_hull_meV_per_atom": 0, "magnetic_order": "none"}, "notes_on_the_results": {"notes": ["The k-mesh may be coarse for the vibrations. It wasn't refined further, since a small error in their forces would change the static permittivity by under 4%.", "The numbers that follow are only as calculated, and are too unsure to count as results. In r²SCAN the least direct gap is only 0.18 eV, under our limit of 0.3 eV, below which the response to a field may not be converged.", "Electronic permittivity ε∞, with the ions held: 17.77. Well below the gap and above the vibrations, the mean gives a refractive index of 4.216. The least direct gap is only 0.18 eV in r²SCAN, whose gaps are usually too narrow, so the electronic permittivity and the figures that follow from it may be too large. In our tests r²SCAN's ε∞ was 7% above measurement in GaAs, but 29% in Cu₂O, whose band edge has d states.", "Born charges in e, as means over directions: Ca +2.43 (principal values +1.81, +2.74 and +2.74), Si −4.12, O −3.17.", "Static permittivity, with the ions free and the cell held: 40.6. Of the 22.8 that the ions add to the mean permittivity, 20.2 comes from the vibration at 157 cm⁻¹ (kinetic energy 78% Si and 22% Ca) and 2.27 from that at 353 cm⁻¹ (81% O and 18% Ca). The polar vibrations' mean frequency, weighted by what each adds and taken over inverse squares, is 164 cm⁻¹.", "Optical vibrations at Γ, without the longitudinal shift, in cm⁻¹: 134 (×3), 157* (×3), 270* (×3), 353* (×3). Those marked * are infrared-active. The lowest optical vibration's kinetic energy is 100% Ca, and the highest one's 81% O and 18% Ca. With the field that a long polar wave brings, the highest frequency in any direction is 382 cm⁻¹.", "The remaining notes are on the crystal's structure and ground state.", "In r²SCAN, a gap as narrow as this crystal's is often half the real one, or less."]}, "run_times": {"this_property": ["r²SCAN DFPT Γ-point phonons, permittivity and Born charges with their ground state (5 atoms, 500 k-points, 33×33×33 k-mesh for the density and further k-points of its own for the field's response): 40 s on 16 vCPUs (AMD EPYC)."]}}